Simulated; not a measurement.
{"formula": "Sb3Te2Se2", "space_group": "C2/m", "property": "orbital make-up of the electronic states", "method": {"name": "r²SCAN+rVV10, with Löwdin's projections of the states", "program": "our DFT code", "known_error": "In our tests on 61 crystals, our DFT code and VASP agreed within 0.05 eV on a centre and 1 point on a share nine times in ten, but another choice of orbitals often changes a share by 10 to 60% of itself, and typically moves a centre by 0.1 eV, or by 0.3 for an early metal's d and 0.7 for a metal's p."}, "notes": ["Our DFT code projects the states on free atoms' orbitals, made orthogonal by Löwdin's method, and our own script averages over energy, so counts and shares are approximate.", "A shell's centre is the mean energy of the middle 80% of its filled states, over all its element's atoms, and its marks are the means around their 10% and 90% points. Its count includes its share of the bonds, so a formally empty shell has one too.", "Energies are from the Fermi level, and states are counted down to −17 eV. A shell may have gaps between its marks, so its centre is a mean and needn't be a level. Weight in a distant band can pull a mark far out, and the centre too.", "Densities of states are of both spins, and are converged to about 5%, except beside narrow peaks and in dips. Those at the Fermi level are averaged over about 0.1 eV, so beside a steep edge they take in its tail.", "The rest of the states lies in shells that aren't named, such as most elements' outer s, or in no orbital, as between the atoms.", "These states are calculated without spin–orbit coupling, which would split Sb 5p, Se 4p and Te 5p."], "values": {"filled_shells": {"Sb 5s": {"electrons_per_atom": 1.9, "centre_eV": -9.36, "lower_mark_eV": -12.9, "upper_mark_eV": -2.6}, "Sb 5p": {"electrons_per_atom": 2.7, "centre_eV": null, "lower_mark_eV": null, "upper_mark_eV": -1.4}, "Te 5s": {"electrons_per_atom": 1.9, "centre_eV": -11.85, "lower_mark_eV": -13.1, "upper_mark_eV": -7.4}, "Te 5p": {"electrons_per_atom": 4.2, "centre_eV": -3.41, "lower_mark_eV": -6.8, "upper_mark_eV": -1.5}, "Se 4p": {"electrons_per_atom": 4.4, "centre_eV": -3.76, "lower_mark_eV": -7.2, "upper_mark_eV": -1.6}}, "states_at_the_fermi_level_per_eV_per_atom": 0.39, "mean_states_per_eV_per_atom_in_ranges_from_the_fermi_level": {"−1.5 to 0 eV": 0.28, "−0.3 to 0 eV": 0.29, "0 to 0.3 eV": 0.48, "0 to 1.5 eV": 0.6}, "shares_at_the_fermi_level_percent": {"Sb 5p": 63, "Te 5p": 15, "Se 4p": 10, "Te 5s": 2, "Sb 5s": 2, "the rest": 7}, "states_at_the_fermi_level_per_eV_per_atom_of_its_element": {"Sb 5s": 0.02, "Sb 5p": 0.56, "Te 5s": 0.03, "Te 5p": 0.21, "Se 4p": 0.14}}, "structure": {"cell": {"a": 13.99, "b": 4.235, "c": 7.245, "beta": 95.04}, "sites": [["Sb", "2a", 0, 0, 0], ["Sb", "4i", 0.26, 0, 0.7555], ["Te", "4i", 0.1181, 0, 0.3861], ["Se", "4i", 0.3739, 0, 0.1003]], "relaxed_in": "r²SCAN+rVV10", "starting_structure": "a calculated one from the Alexandria database"}, "ground_state": {"method": "r²SCAN+rVV10", "program": "our DFT code", "energy_above_hull_meV_per_atom": 80, "magnetic_order": "none"}, "notes_on_the_results": {"notes": ["Part of Sb 5p lies far down, among the s bands, which pull its lower mark down to −10.3 eV, and can pull its centre too, which comes out at −4.42 eV, so neither is given as a value.", "Within 1.5 eV of the Fermi level the density of states, per eV and atom and averaged over about 0.1 eV, is highest (0.76) at the upper end of that range. Within 1.5 eV of the Fermi level it is lowest (0.022) at −0.80 eV."]}, "run_times": {"this_property": ["Our DFT code, r²SCAN+rVV10 single point with density of states (7 atoms, 405 k-points, 2,304-point k-mesh for the density of states): 45 s on 16 vCPUs (AMD EPYC)."]}}